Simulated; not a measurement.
{"fragment": "Al(hfac)(CH3)2", "formula": "AlC7H7O2F6", "abbreviations": {"hfac": "hexafluoroacetylacetonate, C5HO2F6"}, "face": "η₂-CuAl(001)", "about": "Part of a network of reactions for the thermal atomic layer deposition of CuAl on itself. The slab was cut from the crystal at rev-vdW-DF2's lattice (a = 12.064, b = 4.085, c = 6.914 Å), and is 11.3 Å thick, with its lowest 70% of atoms held and Al and Cu outermost. That cell is monoclinic, with β = 124.9°. In rev-vdW-DF2 it had the lowest surface energy of 43 endings of 6 low-index faces that aren't polar, each in its smallest cell, at chemical potentials midway between those of the film's equilibria with its two neighbouring solids. In rev-vdW-DF2's tests of this slab with Cl, CO and an adatom, a finer k-mesh than the energies' moved an energy of adsorption by up to 0.02 eV (1.6%), a wider cell (where the site was the same) by 0.01 eV (1.1%), and more held layers by 0.05 eV (3.6%), where the percentages are of those energies' mean size. The film is taken to be this form of the crystal, though it may grow in another, or be amorphous.", "method": "Plane-wave PAW DFT. rev-vdW-DF2 made the structures and vibrations, from starts that learned potentials proposed, and r²SCAN+rVV10, optB88-vdW and RPBE are single points on those structures. optB88-vdW is close kin to rev-vdW-DF2, so their agreement shows little, and RPBE has no dispersion, so it binds large fragments too weakly. A star marks what is adsorbed. Each fragment is alone in its cell on a clean face, where a film that grows is crowded and rough. Energies are electronic, with no zero-point energy unless they say so. The slab is Al72Cu66, with its lowest 96 atoms held, in a cell of 1.48 nm² by 30 Å, with a dipole correction. Its k-mesh is 2×2 shifted for structures and 3×3 shifted for energies, which are extrapolated from a Gaussian smearing of 0.2 eV. Each energy had a search for lower electronic states. rev-vdW-DF2's also tested for a magnet, and the other methods have spin only where it found one. Free molecules and solids were relaxed in rev-vdW-DF2 too, in cells and meshes of their own, and each method has one cutoff for them and the slab. Atoms count as bonded within 1.22 times the sum of their covalent radii plus 0.1 Å, and hollows of different stacking aren't told apart. Wavenumbers are with the slab held still, so by the reduced mass the stretch of a bond to one of its atoms is too low, by up to about half where that atom is much the lighter.", "search": "The learned potential PET-MAD relaxed 112 starts, which were made by docking it at random sites. It then tried 96 changes to the lowest. Another learned potential relaxed 144 more starts. DFT relaxed 4 of the proposed structures.", "known_errors": ["Against 9 binding energies of H, O and small molecules on Ru, Rh and Ir, derived from measurements, the mean absolute error was 0.33 eV (29% of the mean size) in rev-vdW-DF2, 0.49 (43%) in r²SCAN+rVV10, 0.33 (29%) in optB88-vdW and 0.29 (25%) in RPBE. In rev-vdW-DF2, all of them were too strong. RPBE's error is mostly that of NH₃ and two alkanes, which it binds too weakly or not at all. In rev-vdW-DF2, 7 differences between them of over 0.2 eV (0.61 on average) were 25% off, and 100% had the right sign. So rev-vdW-DF2 missed our pass mark (0.2 eV and 25%, with differences under 50% off and 85% right in sign). Trends between faces are barely tested. No measured case had a halogen, a precursor or a large ligand, or was on Mo or a compound.", "In all 26 whole reactions that were checked against tabulated enthalpies (of metal halides, carbonyls and RuO₄), all four methods put the way from the gaseous precursor to the film too far uphill, by a mean 1.6 to 1.9 eV a molecule (47% to 57% of the mean size). Their spread doesn't show this error, and how it's shared among the steps is unknown.", "A random 75 early fragments were searched again, about three times as hard and from another seed. In rev-vdW-DF2 that found a state over 0.1 eV lower (3% of a mean formation energy) in 6 of them, by at most 0.8 eV. The larger ones among them had had about 50 to 65 starts on PET-MAD, where later ones have 112."], "first_starts_that_became_something_else_on_PET-MAD": {"Al(CF2C(O)CHC(CF3)O)(CH3)2* + F*": 37, "Al(hfac)(CH3)* + CH3*": 21, "Al(CF2C(O)CHC(CF3)O)(CH3)* + CH3* + F*": 8, "Al(CF2C(O)CHC(CF2)O)(CH3)2* + 2 F*": 4, "others": 3}, "adsorption_energy_eV": {"reaction": "Al(hfac)(CH3)2(g) → Al(hfac)(CH3)2*", "rev-vdW-DF2": -2.78, "r²SCAN+rVV10": -3.05, "optB88-vdW": -3.06, "RPBE": -0.69, "range": "2.37 eV, 99% of their mean size (0.28 eV without RPBE)", "signs": "agree"}, "formation_energy_eV": {"reaction": "Al(solid) + 7 CH4(g) + 2 H2O(g) + 6 HF(g) → Al(hfac)(CH3)2* + 15.5 H2(g)", "rev-vdW-DF2": 6.38, "r²SCAN+rVV10": 6.91, "optB88-vdW": 5.6, "RPBE": 10.35, "range": "4.75 eV, 65% of their mean size (1.31 eV without RPBE)", "signs": "agree"}, "desorption": {"about": "Whole, by detailed balance with an ideal gas, assuming that every collision sticks with no barrier, on 15 sites a nm². It may react sooner. The adsorbate's atoms vibrate harmonically on a rigid slab, with imaginary modes and those under 50 cm⁻¹ raised to that, which understates the entropy of what is loosely bound.", "°C": [200, 300, 400], "rev-vdW-DF2_zero_point_change_on_adsorbing_eV": -0.03, "free_energy_of_adsorption_at_10_Pa_eV": {"rev-vdW-DF2": [-1.2, -0.86, -0.53], "r²SCAN+rVV10": [-1.47, -1.13, -0.81], "optB88-vdW": [-1.48, -1.15, -0.82]}, "log10_rate_constant_per_s": {"rev-vdW-DF2": [-9.0, -3.9, -0.4], "r²SCAN+rVV10": [-11.9, -6.3, -2.4], "optB88-vdW": [-12.1, -6.4, -2.5], "range": [3.1, 2.5, 2.1]}, "unbound_at_this_structure_or_too_weakly_bound_for_a_rate_in": ["RPBE"]}, "in_rev-vdW-DF2": {"bonded": "O to 1 Al (×2); C to 1 Al", "bonds_to_the_slab_Å": {"O10–Al(s)": [1.94], "C14–Al(s)": [2.19], "O15–Al(s)": [1.92]}, "own_bonds_Å": {"Al1–C2": 1.97, "Al1–C6": 1.96, "Al1–O10": 1.91, "O10–C11": 1.4, "C11–C12": 1.36, "C12–C14": 1.46, "Al1–O15": 1.92, "C14–O15": 1.46, "C14–C16": 1.52, "C16–F17": 1.36, "C16–F18": 1.37, "C16–F19": 1.36, "C11–C20": 1.51, "C20–F21": 1.36, "C20–F22": 1.37, "C20–F23": 1.35}, "bader_charge_e": -1.84, "bader_charges_e": {"Al1": 2.37, "C2": -0.71, "C6": -0.71, "O10": -1.4, "C11": 0.43, "C12": -0.04, "C14": 0.02, "O15": -1.4, "C16": 1.7, "F17": -0.62, "F18": -0.66, "F19": -0.64, "C20": 1.72, "F21": -0.61, "F22": -0.66, "F23": -0.63}, "work_function_eV": {"clean": 4.1, "with_it": 4.44}, "largest_move_of_a_slab_atom_Å": 0.47, "wavenumbers_cm-1": "35 40 50 52 54 69 88 104 116 126 134 148 186 187 193 203 220 234 267 273 283 326 352 355 413 444 462 485 511 530 558 570 579 595 606 609 617 673 682 687 703 731 759 819 854 920 985 1030 1042 1076 1090 1143 1157 1169 1202 1251 1286 1373 1392 1404 1410 1563 2859 2929 2946 2976 2986 3037 3098", "structure_Å": "Al1 0.00 0.00 3.04; C2 -1.62 1.08 2.77; H3 -1.41 1.97 2.14; H4 -1.94 1.47 3.75; H5 -2.49 0.56 2.34; C6 0.43 -0.30 4.93; H7 1.38 -0.79 5.17; H8 0.42 0.68 5.44; H9 -0.37 -0.90 5.39; O10 1.43 0.87 2.12; C11 2.58 0.15 2.46; C12 2.59 -1.20 2.57; H13 3.48 -1.66 3.00; C14 1.57 -2.13 2.07; O15 0.25 -1.53 1.92; C16 1.47 -3.38 2.94; F17 0.95 -3.16 4.17; F18 0.67 -4.34 2.37; F19 2.69 -3.94 3.11; C20 3.62 0.97 3.19; F21 3.17 1.37 4.41; F22 3.96 2.13 2.54; F23 4.77 0.28 3.38; Al(s) 1.46 1.29 0.22; Al(s) 2.59 -2.56 0.18; Al(s) -0.62 -1.64 0.21"}, "run_times": ["a search for a fragment's poses with the learned potential PET-MAD (161 atoms): 1,717 s on 16 vCPUs (AMD EPYC).", "relaxations with a learned potential, and not DFT (161 atoms): 35 s on one shared H100.", "rev-vdW-DF2 relaxation of a slab, 5 runs (138 to 161 atoms): 83 to 1,439 s each on 16 vCPUs (AMD EPYC, Intel Xeon).", "rev-vdW-DF2 single point on a slab, with a search for lower electronic states, 2 runs (138 atoms): 58 to 892 s each on 16 vCPUs (AMD EPYC, Intel Xeon).", "r²SCAN+rVV10 single point on a slab, with a search for lower electronic states, 2 runs (138 to 161 atoms): 311 to 398 s each on 16 vCPUs (AMD EPYC).", "optB88-vdW single point on a slab, with a search for lower electronic states, 2 runs (138 to 161 atoms): 238 to 245 s each on 16 vCPUs (Intel Xeon).", "RPBE single point on a slab, with a search for lower electronic states, 2 runs (138 to 161 atoms): 166 to 297 s each on 16 vCPUs (Intel Xeon).", "a run of the DFT code that needed more memory (161 atoms): 817 s on 16 vCPUs (AMD EPYC).", "rev-vdW-DF2 single point on a slab, with a search for lower electronic states (161 atoms): 334 s on 32 vCPUs (AMD EPYC).", "rev-vdW-DF2 force constants of an adsorbate by finite differences in the DFT code, 4 runs (161 atoms): 1,087 to 1,871 s each on 16 vCPUs (AMD EPYC, Intel Xeon)."]}